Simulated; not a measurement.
{"formula": "MgIn5", "space_group": "P4/mmm", "property": "relaxed structure and formation energy", "method": {"name": "r²SCAN", "program": "dft", "known_error": "On alloys and other crystals with few anions or none in our tests, it missed measured formation enthalpies by 0.05 eV per atom and volumes by 1.5% on average. Its competing phases and elements may have used any of our builds. Put on one zero, their energies agreed within 0.13 meV per atom in nine of ten, but about one magnetic run in fifty ended in another state."}, "notes": ["A learned potential took the relaxation's first steps, and DFT finished it. No distortion of lower symmetry was looked for, except any that an order of spins or orbitals brings, so the crystal may be unstable against one.", "The hull is built from a list of measured and predicted phases of these elements, in the same method. Most of those were relaxed by a learned potential and then loosely by DFT, which in a few left the potential's cell as it was.", "The states at the Fermi level are averaged over about 0.1 eV.", "A label such as In1 counts that element's sites, in the structure's order.", "The formation energy is relative to hcp Mg and tetragonal In."], "caution": "Some of these results are doubtful; see the notes after them.", "structure": {"cell": {"a": 3.255, "c": 14.254}, "sites": [["Mg", "1a", 0, 0, 0], ["In", "1d", 0.5, 0.5, 0.5], ["In", "2g", 0, 0, 0.3241], ["In", "2h", 0.5, 0.5, 0.1514]], "relaxed_in": "r²SCAN", "before_relaxation": {"source": "a calculated one from the Alexandria database", "space_group": "P4/mmm", "cell": {"a": 3.33, "c": 14.052}, "sites": [["Mg", "1a", 0, 0, 0], ["In", "1d", 0.5, 0.5, 0.5], ["In", "2g", 0, 0, 0.3256], ["In", "2h", 0.5, 0.5, 0.1528]]}}, "values": {"formation_energy_eV_per_atom": -0.037, "energy_above_hull_meV_per_atom": 27, "cohesive_energy_eV_per_atom": 2.32, "band_gap_eV": 0.0, "states_at_fermi_level_per_eV_per_atom": 0.41, "unenhanced_sommerfeld_coefficient_mJ_per_K2_per_mol_of_atoms": 0.96, "density_g_per_cm3": 6.58, "volume_Å3_per_atom": 25.17, "magnetic_order": "none", "dimensions_of_bonding": 3, "is_polar": false, "nearest_neighbours_Å": {"Mg–In": 3.16, "In–In": 3.26}, "neighbours": {"Mg": "8 In at 3.16 Å and 4 Mg at 3.26 Å [cuboctahedron]", "In1": "12 In (4 at 3.26 and 8 at 3.40 Å) [cuboctahedron]", "In2": "12 In (4 at 3.26, 4 at 3.37 and 4 at 3.40 Å) [cuboctahedron]", "In3": "4 Mg at 3.16 Å and 8 In (4 at 3.26 and 4 at 3.37 Å) [cuboctahedron]"}, "lowest_mixture_of_other_formulas": [{"formula": "Mg2In5", "space_group": "P4/mbm", "share_of_atoms": 0.583, "formation_energy_eV_per_atom": -0.096, "structure_is_by_analogy": true}, {"formula": "In", "space_group": "Cmce", "share_of_atoms": 0.417, "formation_energy_eV_per_atom": -0.019, "lies_below_the_elements_reference": true, "structure_is_by_analogy": true}], "energy_above_that_mixture_meV_per_atom": 27}, "notes_on_the_results": {"notes": ["Another structure of this formula, one from Alexandria in space group Cmmm, lies 1 meV per atom above the crystal, which counts as a tie, and has nearly the same volume.", "No moments survive from a start with parallel spins."]}, "run_times": {"relaxation_and_ground_state": ["The learned potential PET-MAD, first guess at the structure, which DFT may not use (6 atoms): 17 s on 4 vCPUs (AMD EPYC).", "r²SCAN single point, 3 runs (6 atoms): from 7 s (256 k-points, light settings) to 11 s (256 k-points, spin-polarised, light settings) on 4 vCPUs (AMD EPYC), summing to 27 s.", "r²SCAN relaxation (6 atoms, 256 k-points, 6 steps): 17 s on 4 vCPUs (AMD EPYC).", "r²SCAN relaxation (6 atoms, 576 k-points, 5 steps): 11 s on 16 vCPUs (AMD EPYC).", "r²SCAN single point with band energies (6 atoms, 288 k-points, bands at 162 k-points): 17 s on 4 vCPUs (AMD EPYC).", "Together these used 8.1 vCPU-minutes."]}}